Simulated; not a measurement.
{"formula": "BaEr2S4", "space_group": "Pnma", "property": "relaxed structure and formation energy", "method": {"name": "r²SCAN", "program": "our DFT code", "known_error": "On compounds of trivalent lanthanides with 4f in the core in our tests, it missed measured volumes by 1.5% and five formation enthalpies by 0.1 eV per atom on average. Its competing phases and elements may have used any of our builds. Put on one zero, their energies agreed within 0.13 meV per atom in nine of ten, but about one magnetic run in fifty ended in another state."}, "notes": ["A learned potential took the relaxation's first steps, and DFT finished it. No distortion of lower symmetry was looked for, except any that an order of spins or orbitals brings, so the crystal may be unstable against one.", "The hull is built from a list of measured and predicted phases of these elements, in the same method. Most of those were relaxed by a learned potential and then loosely by DFT, which in a few left the potential's cell as it was.", "A label such as Er1 counts that element's sites, in the structure's order.", "Er is calculated as trivalent, with its 4f electrons held in the core, so their moment and levels are left out. Its PAW file is pslibrary's, regenerated with an added f projector that was set by agreement with VASP.", "Holding 4f in the core leaves false steps in formation energy from one lanthanide to the next. The energy above the hull mostly cancels these steps. A frozen 4f shell overstates the lanthanides' contraction. In our r²SCAN tests against measured cells, insulators' volumes were typically 2% too large with Pr or Nd and 1 to 2% too small with Dy to Tm, against 0.5% too large with Y, La or Lu.", "The gap in r²SCAN is usually too narrow, but the 4f levels that are left out, above all Pr's and Tb's, can really lie inside a wide gap, and make the real one narrower still."], "values": {"formation_energy_eV_per_atom": -2.49, "energy_above_hull_meV_per_atom": 0, "band_gap_eV": 2.11, "gap_is_direct": true, "least_direct_gap_eV": 2.11, "density_g_per_cm3": 5.65, "volume_Å3_per_atom": 25.2, "magnetic_order_without_4f_moments": "none", "dimensions_of_bonding": 3, "is_polar": false, "nearest_neighbours_Å": {"Er–S": 2.67, "Ba–S": 3.18}, "neighbours": {"Ba": "8 S at 3.18 to 3.36 Å", "Er1 and Er2": "6 S at 2.67 to 2.76 Å [ErS₆ octahedron, angles 83 to 103°]", "S1, S3 and S4": "3 Er at 2.67 to 2.74 Å and 2 Ba at 3.18 to 3.36 Å", "S2": "3 Er (2 at 2.74 and 1 at 2.76 Å) and 2 Ba at 3.27 Å"}, "shortest_distances_of_other_pairs_Å": {"Ba–Er": 3.94}, "lowest_mixture_of_other_formulas": [{"formula": "Er2S3", "space_group": "Ia-3", "share_of_atoms": 0.714, "formation_energy_eV_per_atom": -2.407, "structure_is_by_analogy": true}, {"formula": "BaS", "space_group": "Fm-3m", "share_of_atoms": 0.286, "formation_energy_eV_per_atom": -2.428, "structure_is_from": "the Materials Project"}], "energy_above_that_mixture_meV_per_atom": -77}, "measured": ["Measured at 100 K: a = 12.146 Å, b = 3.988 Å and c = 14.384 Å (Mesbah et al., Acta Crystallographica E, 2013; COD 2237449). The relaxed volume is 1.3% larger. In the measured cell, the relaxed fractional coordinates put every atom within 0.03 Å of its measured place.", "Measured: volume 24.88 Å³/atom (100 K, diffraction)."], "structure": {"cell": {"a": 12.227, "b": 4.001, "c": 14.422}, "sites": [["Ba", "4c", 0.2416, 0.25, 0.1624], ["Er", "4c", 0.0656, 0.25, 0.3913], ["Er", "4c", 0.0792, 0.25, 0.8988], ["S", "4c", 0.0816, 0.25, 0.5763], ["S", "4c", 0.2934, 0.25, 0.8396], ["S", "4c", 0.3774, 0.25, 0.5235], ["S", "4c", 0.4765, 0.25, 0.2832]], "relaxed_in": "r²SCAN", "before_relaxation": {"source": "a measured one from the Crystallography Open Database", "space_group": "Pnma", "cell": {"a": 12.146, "b": 3.988, "c": 14.384}, "sites": [["Ba", "4c", 0.2419, 0.25, 0.1627], ["Er", "4c", 0.0662, 0.25, 0.3915], ["Er", "4c", 0.0794, 0.25, 0.8988], ["S", "4c", 0.0823, 0.25, 0.5767], ["S", "4c", 0.2929, 0.25, 0.8381], ["S", "4c", 0.3756, 0.25, 0.5234], ["S", "4c", 0.4773, 0.25, 0.2831]]}}, "notes_on_the_results": {"notes": ["Through its 8 S, Ba shares faces with 2 Ba and 2 Er, edges with 5 Er, and corners with 2 Ba and 8 Er. Through its 6 S, Er1 shares faces with 2 Ba, edges with 4 Er, and corners with 6 Ba and 4 Er (Er–S–Er 121 to 132°). Through its 6 S, Er2 shares edges with 5 Ba and 4 Er, and corners with 2 Ba and 4 Er (Er–S–Er 121 to 132°).", "The formation energy is relative to bcc Ba, hcp Er (taken without spin, though weak 5d moments would lower that metal by about 20 meV per atom in r²SCAN with 4f frozen) and orthorhombic S₈.", "The Er₂S₃ in the mixture lies 11 meV per atom below a measured form, which is in space group P2_1/m (COD 1526828).", "Learned potentials relaxed some other structures of this formula and put them higher, and DFT didn't calculate them. The nearest are in space groups I4_1/amd and Fd-3m, and are estimated to lie about 120 and 135 meV per atom higher.", "The relaxed crystal is itself among the listed phases, one from the Materials Project, and the Materials Project or the COD lists a sample in its space group.", "No moments survive from a start with parallel spins.", "The band gap is direct, at Γ."]}, "run_times": {"relaxation_and_ground_state": ["The learned potential PET-OMat, first guess at the structure, which DFT may not use (28 atoms): 9 s on 4 vCPUs (Intel Xeon).", "Our DFT code, r²SCAN single point (28 atoms, 12 k-points, spin-polarised): 34 s on 4 vCPUs (AMD EPYC).", "Our DFT code, r²SCAN single point (28 atoms, 81 k-points): 18 s on 16 vCPUs (AMD EPYC).", "Our DFT code, r²SCAN relaxation (28 atoms, 12 k-points, 5 steps): 16 s on 16 vCPUs (AMD EPYC).", "Our DFT code, r²SCAN single point with band energies (28 atoms, 12 k-points, bands at 45 k-points): 21 s on 16 vCPUs (AMD EPYC).", "Our DFT code, r²SCAN single point with band energies (28 atoms, 12 k-points, bands at 4 k-points): 25 s on 4 vCPUs (AMD EPYC).", "Together these used 19 vCPU-minutes."]}}